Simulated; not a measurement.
{"property": "hyperfine couplings of a paramagnetic defect, as ESR and ENDOR would see them", "host": "rutile SnO₂", "formula": "SnO2", "defect": "Zn on a site of Sn next to an interstitial H", "symbol": "Zn_Sn–H_i", "charge": 0, "spin_S": "1/2", "method": "Every coupling is calculated by DFT, and not measured, in the plane-wave PAW program VASP 6.6.1 (a patched build), with the tensors as in Szász, Hornos, Marsman and Gali (Phys. Rev. B 88, 075202). Each is under its method's name: the screened hybrid HSE06; DD-PBE0, an unscreened hybrid with a share of 1/ε∞ = 0.243 of exact exchange (with ε∞ from r²SCAN in our DFT code); the meta-GGA r²SCAN; or the GGA PBEsol. With less exact exchange a trapped carrier tends to spread further. The cell has 120 sites, on r²SCAN's lattice from our DFT code, with the Γ point alone, a cutoff of 400 eV and the PAW files H, O, Sn_d_GW and Zn_GW. The starting structure and the spin came from an earlier search over sites, shapes and spins, in r²SCAN and HSE06 in our DFT code. HSE06 relaxed it at that spin, aiming at forces under 0.05 eV/Å. Each method was then made self-consistent at that one structure and spin, from HSE06's orbitals. The contact term includes VASP's perturbative term for the core's polarisation at O, which VASP finds with a GGA's potential in every method. It leaves out the frozen core's polarisation at Sn and Zn. The calculation is scalar-relativistic, with no spin–orbit coupling, and so has no g shift and no orbital term. It has no vibrations either. Nuclear spins, moments and abundances are from EasySpin's table, after Stone (IAEA INDC(NDS)-0658 and 0650). For Zn the quadrupole moment is from Stone's later table (INDC(NDS)-0833).", "lab_check": "For nuclei other than transition-metal guests' own, the method passed its check against 73 measured couplings of 45 centres: HSE06's median error in a coupling's size was 7%, with 65 within 30%. DD-PBE0's was 7%, r²SCAN's 10% and PBEsol's 19%. HSE06's median error in 16 measured quadrupole couplings' sizes was 8%, and 58 of 71 centres had the point group of their source's model. Signs weren't checked, and many of the measured values were read from abstracts or from others' tables. Another 8 measured centres have no finished calculation.", "known_error": "In tests in HSE06 on a few centres, the largest coupling of the atom with the most spin changed by up to 7% in a cell twice as large (5 centres, in SiC, AlN, Si₃N₄ and HfO₂), by up to 3% with a higher cutoff and finer grids (9 centres), and by under 1% when relaxed further (10). In the first two of those tests, weaker couplings changed by up to 11% and 6%. All of those were at the Γ point. For five more centres in smaller cells of InGaZnO₄, In₂O₃ and ZnO, three of them at a mean-value point, the higher cutoff and finer grids changed none by over 4%. In narrower gaps the spin reaches further, and the errors are larger: for Se⁺ in Si, in PBEsol, 512 sites on a mesh changed the nearest Si's coupling by about 20%, and a weaker one by over a factor of two. Each PAW file was tested on a few small radicals or free ions, against all-electron X2C in PySCF in the same functional, with the coupling's operator by our own code. Each isotope below has VASP's error in a for the worst test with s-like spin, and for the worst with pure p or d spin, whose a comes from polarisation alone, where there was such a test. Those errors are percentages of the all-electron HSE06 value, and a positive one lies on the side away from zero. With p or d spin, much of r²SCAN's and PBEsol's difference from HSE06 in a is this error in the core's treatment, so b and the atoms' spins compare the functionals more fairly. The field gradients weren't tested in that way. Quadrupole couplings of B, Zn, Ga, Ge and In may be somewhat off. Searching 61 defects again, with three times the random moves, found a lower state at 7 of their 183 stable charges (4%).", "definitions": "Couplings are for H = S·A·I, with the state's whole spin S, and include the sign of the isotope's magnetic moment. The isotropic part a is the contact term. The axial part b is half of the dipolar principal value of largest size, so an axial tensor has a + 2b along its axis and a − b across it. At g = 2, 28.0 MHz splits a line by 1 mT. Vzz is the electric field gradient's principal value of largest size, and η is |Vxx − Vyy|/|Vzz|. In the methods other than HSE06, b and Vzz are from the principal values whose axes lie nearest to HSE06's. An atom's spin is the net spin, in electrons, of all the space that is nearer to it than to any other atom, so a vacancy's is shared among its neighbours. The parts by angular momentum are those within its PAW sphere, which misses much of a diffuse orbital and can take in some of a neighbour's. Places are in Å from the defect's middle. They and the axes are in the Cartesian frame of the primitive cell below. A small v is a vacancy.", "structure_in_HSE06": {"in_words": "One H lies between the sites, with 1 O at 0.98 Å. One Zn lies 0.41 Å from a 6-fold site of Sn, with 6 O at 1.95 to 2.43 Å and 1 H at 2.30 Å. Those two atoms are 2.30 Å apart.", "atoms_as_element_x_y_z_spin": ["H 0.18 -0.96 0.60 0.00", "Zn -0.18 0.96 -0.60 0.00", "O 0.89 -0.46 1.06 0.00", "O -1.35 -0.88 -0.53 0.01", "O -0.95 1.59 -2.27 0.00", "O -0.93 1.58 1.11 0.00", "O 1.50 2.08 -0.58 0.01", "O 0.97 -0.32 -2.20 0.93", "O 1.49 -2.69 -0.57 0.01", "Sn 2.48 -1.82 1.04 0.00", "O -0.87 -3.22 1.04 0.00", "O -1.43 -0.85 2.63 0.00", "Sn -0.03 0.65 2.63 0.00", "Sn -2.36 -1.76 1.02 0.00"]}, "spin_on_all_atoms_by_element": {"HSE06": {"H": 0.0, "O": 1.02, "Sn": -0.01, "Zn": 0.0}, "DD-PBE0": {"H": 0.0, "O": 1.02, "Sn": -0.01, "Zn": 0.0}, "r²SCAN": {"H": 0.0, "O": 1.02, "Sn": -0.02, "Zn": 0.0}, "PBEsol": {"H": 0.0, "O": 1.03, "Sn": -0.03, "Zn": 0.0}}, "isotopes": {"¹H": {"I": "1/2", "γ/2π_MHz/T": 42.577, "natural_abundance_percent": 99.9885, "tests_on_radicals": {"with s-like spin": {"all_electron_a_in_HSE06_MHz": 1440, "VASP's_error_percent": {"HSE06": 0, "r²SCAN": 1, "PBEsol": 0}}}}, "⁶⁷Zn": {"I": "5/2", "γ/2π_MHz/T": 2.669, "Q_barn": 0.122, "natural_abundance_percent": 4.1, "tests_on_radicals": {"with s-like spin": {"all_electron_a_in_HSE06_MHz": 577, "VASP's_error_percent": {"HSE06": -2, "r²SCAN": -1, "PBEsol": 0}}, "VASP's_error_in_b_in_HSE06_percent": 3}}, "¹⁷O": {"I": "5/2", "γ/2π_MHz/T": -5.774, "Q_barn": -0.0256, "natural_abundance_percent": 0.038, "tests_on_radicals": {"with s-like spin": {"all_electron_a_in_HSE06_MHz": -275, "VASP's_error_percent": {"HSE06": 3, "r²SCAN": 15, "PBEsol": 6}}, "with pure p spin": {"all_electron_a_in_HSE06_MHz": -58.8, "VASP's_error_percent": {"HSE06": 5, "r²SCAN": 69, "PBEsol": 19}}, "VASP's_error_in_b_in_HSE06_percent": 2}}, "¹¹⁹Sn": {"I": "1/2", "γ/2π_MHz/T": -15.966, "natural_abundance_percent": 8.59, "tests_on_radicals": {"with s-like spin": {"all_electron_a_in_HSE06_MHz": -4108, "VASP's_error_percent": {"HSE06": -2, "r²SCAN": -3, "PBEsol": 4}}, "with pure p spin": {"all_electron_a_in_HSE06_MHz": -1134, "VASP's_error_percent": {"HSE06": -9, "r²SCAN": -22, "PBEsol": 8}}, "VASP's_error_in_b_in_HSE06_percent": 0}}}, "about_the_shells": "No symmetry was imposed on the runs. The approximate point group has those of the crystal's operations that keep the nearby atoms within 0.07 Å (0.2 Å in a flexible network, if its bonds match), and the main spins and their couplings within 15%, in HSE06 or on a mesh if one was run. Spins and tensors are averaged over it, since the supercell and its k-point often have less symmetry than the defect. Where they split like nuclei by more than that, the group found is too low. A shell is the nuclei of one element that lie about as far from the defect's middle and whose principal values match within about 5% of the largest, by symmetry or by chance. Its values are their mean, and its place, neighbours and axis are those of one of them. Only the defect's own atoms, those with the most spin and the most strongly coupled are given, and none that lies nearly as close to the defect's image in the next cell. The values are for one frozen structure, whose spin can be gathered on fewer atoms than ESR finds. A real centre that hops or tunnels between like distortions shows their average, and one on another of the host's sites may differ.", "approximate_point_group": "C1", "shells": [{"nucleus": "¹H", "count": 1, "role": "the defect's own", "place_Å": "0.18 -0.96 0.60", "from_the_nearest_atom_with_the_most_spin_Å": 2.97, "neighbours": "1 O at 0.98 Å", "spin_on_each_atom": {"HSE06": -0.001, "DD-PBE0": -0.001, "r²SCAN": -0.001, "PBEsol": 0.0}, "isotropic_a_MHz": {"HSE06": 0.03, "DD-PBE0": 0.03, "r²SCAN": -0.07, "PBEsol": -0.11}, "axial_b_MHz": {"HSE06": 2.59, "DD-PBE0": 2.58, "r²SCAN": 2.25, "PBEsol": 1.47}, "principal_values_in_HSE06_MHz": [5.21, -2.72, -2.39], "axis_of_b_in_HSE06": "-0.23 -0.19 0.96"}, {"nucleus": "⁶⁷Zn", "count": 1, "role": "the defect's own", "place_Å": "-0.18 0.96 -0.60", "from_the_nearest_atom_with_the_most_spin_Å": 2.35, "neighbours": "4 O at 1.95 to 2.18 Å", "spin_on_each_atom": {"HSE06": -0.003, "DD-PBE0": -0.003, "r²SCAN": -0.003, "PBEsol": -0.003}, "spin_in_its_sphere_in_HSE06": {"s": -0.001, "p": -0.002}, "isotropic_a_MHz": {"HSE06": -3.46, "DD-PBE0": -3.44, "r²SCAN": -4.11, "PBEsol": -5.33}, "axial_b_MHz": {"HSE06": 0.18, "DD-PBE0": 0.18, "r²SCAN": 0.17, "PBEsol": 0.1}, "principal_values_in_HSE06_MHz": [-3.78, -3.49, -3.11], "quadrupole_coupling_eQVzz/h_MHz": {"HSE06": 19.5, "DD-PBE0": 19.5, "r²SCAN": 18.8, "PBEsol": 17.7}, "η_in_HSE06": 0.55}, {"nucleus": "¹⁷O", "count": 1, "role": "the one with the most spin in HSE06", "place_Å": "0.97 -0.32 -2.20", "neighbours": "2 Sn at 2.15 to 2.16 Å and 1 Zn at 2.35 Å", "spin_on_each_atom": {"HSE06": 0.925, "DD-PBE0": 0.924, "r²SCAN": 0.818, "PBEsol": 0.554}, "spin_in_its_sphere_in_HSE06": {"s": 0.013, "p": 0.729}, "isotropic_a_MHz": {"HSE06": -50.6, "DD-PBE0": -50.4, "r²SCAN": -96.9, "PBEsol": -20.3}, "core's_part_of_a_in_HSE06_MHz": 115, "axial_b_MHz": {"HSE06": -134, "DD-PBE0": -134, "r²SCAN": -120, "PBEsol": -78.7}, "principal_values_in_HSE06_MHz": [-318, 84.5, 82.1], "axis_of_b_in_HSE06": "0.72 0.70 0.00", "quadrupole_coupling_eQVzz/h_MHz": {"HSE06": -14.1, "DD-PBE0": -14.1, "r²SCAN": -11.9, "PBEsol": -5.37}, "η_in_HSE06": 0.41}, {"nucleus": "¹¹⁹Sn", "count": 1, "place_Å": "2.48 -1.84 -2.16", "from_the_nearest_atom_with_the_most_spin_Å": 2.15, "neighbours": "6 O at 2.01 to 2.15 Å", "spin_on_each_atom": {"HSE06": -0.006, "DD-PBE0": -0.006, "r²SCAN": -0.007, "PBEsol": -0.006}, "spin_in_its_sphere_in_HSE06": {"s": -0.004, "p": -0.007, "d": -0.002, "f": 0.001}, "isotropic_a_MHz": {"HSE06": 142, "DD-PBE0": 142, "r²SCAN": 151, "PBEsol": 169}, "axial_b_MHz": {"HSE06": 5.64, "DD-PBE0": 5.58, "r²SCAN": 5.5, "PBEsol": 3.79}, "principal_values_in_HSE06_MHz": [153, 138, 135], "axis_of_b_in_HSE06": "-0.69 0.72 -0.04"}, {"nucleus": "¹¹⁹Sn", "count": 1, "place_Å": "-0.04 0.69 -3.81", "from_the_nearest_atom_with_the_most_spin_Å": 2.16, "neighbours": "6 O at 1.99 to 2.16 Å", "spin_on_each_atom": {"HSE06": -0.006, "DD-PBE0": -0.006, "r²SCAN": -0.007, "PBEsol": -0.006}, "spin_in_its_sphere_in_HSE06": {"s": -0.003, "p": -0.007, "d": -0.002, "f": 0.001}, "isotropic_a_MHz": {"HSE06": 128, "DD-PBE0": 128, "r²SCAN": 135, "PBEsol": 168}, "axial_b_MHz": {"HSE06": 6.47, "DD-PBE0": 6.4, "r²SCAN": 6.35, "PBEsol": 4.54}, "principal_values_in_HSE06_MHz": [141, 124, 119], "axis_of_b_in_HSE06": "0.56 -0.56 0.61"}, {"nucleus": "¹¹⁹Sn", "count": 1, "place_Å": "-2.37 3.01 -2.18", "from_the_nearest_atom_with_the_most_spin_Å": 4.72, "neighbours": "6 O at 2.01 to 2.07 Å", "spin_on_each_atom": {"HSE06": 0.0, "DD-PBE0": 0.0, "r²SCAN": -0.001, "PBEsol": -0.001}, "isotropic_a_MHz": {"HSE06": 13.2, "DD-PBE0": 13.1, "r²SCAN": 19.2, "PBEsol": 27.8}, "axial_b_MHz": {"HSE06": 0.32, "DD-PBE0": 0.32, "r²SCAN": 0.38, "PBEsol": 0.34}, "principal_values_in_HSE06_MHz": [13.8, 12.8, 12.8], "axis_of_b_in_HSE06": "-0.69 0.72 0.03"}, {"nucleus": "¹¹⁹Sn", "count": 1, "place_Å": "-2.36 -1.76 1.02", "from_the_nearest_atom_with_the_most_spin_Å": 4.85, "neighbours": "6 O at 2.05 to 2.08 Å", "spin_on_each_atom": {"HSE06": 0.0, "DD-PBE0": 0.0, "r²SCAN": 0.0, "PBEsol": 0.0}, "spin_in_its_sphere_in_HSE06": {"d": 0.001}, "isotropic_a_MHz": {"HSE06": 12.3, "DD-PBE0": 12.0, "r²SCAN": 24.0, "PBEsol": 25.3}, "axial_b_MHz": {"HSE06": -1.06, "DD-PBE0": -1.07, "r²SCAN": -1.08, "PBEsol": -0.76}, "principal_values_in_HSE06_MHz": [13.4, 13.3, 10.2], "axis_of_b_in_HSE06": "-0.52 -0.49 0.70"}, {"nucleus": "¹¹⁹Sn", "count": 1, "place_Å": "-2.33 -1.79 -5.35", "from_the_nearest_atom_with_the_most_spin_Å": 4.8, "neighbours": "6 O at 2.05 to 2.08 Å", "spin_on_each_atom": {"HSE06": 0.0, "DD-PBE0": 0.0, "r²SCAN": 0.0, "PBEsol": 0.0}, "isotropic_a_MHz": {"HSE06": 12.3, "DD-PBE0": 12.2, "r²SCAN": 22.9, "PBEsol": 24.9}, "axial_b_MHz": {"HSE06": -0.83, "DD-PBE0": -0.84, "r²SCAN": -0.74, "PBEsol": -0.36}, "principal_values_in_HSE06_MHz": [13.2, 13.1, 10.6], "axis_of_b_in_HSE06": "0.53 0.50 0.68"}], "agreement_between_methods": {"about": "Each is against HSE06. The overlap is 1 − Σ|s − s′|/Σ(|s| + |s′|) over all atoms, and is 1 where their spins are the same. The counts and the mean are over the shells above that have a principal value of 5 MHz or more in HSE06, and the mean is of the changes' sizes, in the principal value whose axis lies nearest to that of HSE06's largest. DD-PBE0 has nearly HSE06's share of exact exchange in this host, so their agreement is little test.", "DD-PBE0": {"overlap_of_the_atoms'_spins": 1.0, "shells_with_the_same_sign_of_a": "7 of 7", "same_strongest_shell": true, "mean_change_in_the_largest_principal_value_percent": 1}, "r²SCAN": {"overlap_of_the_atoms'_spins": 0.89, "shells_with_the_same_sign_of_a": "6 of 7", "same_strongest_shell": true, "mean_change_in_the_largest_principal_value_percent": 35}, "PBEsol": {"overlap_of_the_atoms'_spins": 0.64, "shells_with_the_same_sign_of_a": "6 of 7", "same_strongest_shell": true, "mean_change_in_the_largest_principal_value_percent": 60}}, "host_crystal": {"space_group": "P4_2/mnm", "primitive_cell_Å": ["0.0000 0.0000 3.2007", "4.7596 0.0000 0.0000", "0.0000 4.7596 0.0000"], "supercell_matrix": [[-2, 2, -1], [2, -1, -2], [-2, -2, 1]], "nearest_image_Å": 12.4}, "run_times": ["a rough start in PBEsol or PBEsol+U, an HSE06 relaxation, and the couplings in HSE06 and then in the three other methods, in VASP (121 atoms): 5,004 s on 16 vCPUs (Intel Xeon)."]}